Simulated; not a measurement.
{"formula": "Sc2MoO6", "space_group": "P4_2/mnm", "property": "orbital make-up of the electronic states", "method": {"name": "r²SCAN, with Löwdin's projections of the states", "program": "our DFT code", "known_error": "In our tests on 61 crystals, our DFT code and VASP agreed within 0.05 eV on a centre and 1 point on a share nine times in ten, but another choice of orbitals often changes a share by 10 to 60% of itself, and typically moves a centre by 0.1 eV, or by 0.3 for an early metal's d and 0.7 for a metal's p."}, "notes": ["Our DFT code projects the states on free atoms' orbitals, made orthogonal by Löwdin's method, and our own script averages over energy, so counts and shares are approximate.", "A shell's centre is the mean energy of the middle 80% of its filled states, over all its element's atoms, and its marks are the means around their 10% and 90% points. Its count includes its share of the bonds, so a formally empty shell has one too.", "What a shell has below the lowest energy that is counted, as in the 2s bands of N, O and F, is left out, so its count can be short.", "Energies are from the valence-band top, and states are counted down to −12 eV. A shell may have gaps between its marks, so its centre is a mean and needn't be a level. Weight in a distant band can pull a mark far out, and the centre too.", "The shares of the highest filled and the lowest empty state are means over any states that are degenerate with them. Those within 0.3 eV can differ, since a flatter band nearby can outweigh that state.", "The rest of the states lies in shells that aren't named, such as most elements' outer s, or in no orbital, as between the atoms. Most metals' empty p shells aren't projected on, so their neighbours' counts and shares take in part of that weight.", "The d shell of Sc is wide enough to take in part of the neighbours' states, so its weight in the filled states can be too high.", "The remaining notes are on the crystal's structure and ground state.", "The gap in r²SCAN is typically 20 to 30% too narrow, by our tests."], "values": {"filled_shells": {"Sc 3d": {"electrons_per_atom": 1.1, "centre_eV": -3.06, "lower_mark_eV": -5.1, "upper_mark_eV": -1.3}, "Mo 4d": {"electrons_per_atom": 3.3, "centre_eV": -4.67, "lower_mark_eV": -5.4, "upper_mark_eV": -3.0}, "O 2p": {"electrons_per_atom": 4.9, "centre_eV": -2.56, "lower_mark_eV": -5.0, "upper_mark_eV": -0.9}}, "shares_within_0.3_eV_of_the_valence_band_top_percent": {"O 2p": 98, "Sc 3d": 1, "the rest": 1}, "shares_within_0.3_eV_of_the_conduction_band_bottom_percent": {"Mo 4d": 60, "O 2p": 24, "Sc 3d": 11, "the rest": 4}, "shares_of_the_highest_filled_state_percent": {"O 2p": 99, "Sc 3d": 1}, "shares_of_the_lowest_empty_state_percent": {"Mo 4d": 57, "O 2p": 22, "Sc 3d": 19, "the rest": 2}}, "structure": {"cell": {"a": 4.752, "c": 9.309}, "sites": [["Sc", "4e", 0, 0, 0.3333], ["Mo", "2a", 0, 0, 0], ["O", "4f", 0.2875, 0.2875, 0], ["O", "8j", 0.3101, 0.3101, 0.3472]], "relaxed_in": "r²SCAN", "starting_structure": "a calculated one from the Alexandria database"}, "ground_state": {"method": "r²SCAN", "program": "our DFT code", "energy_above_hull_meV_per_atom": 50, "magnetic_order": "none"}, "run_times": {"this_property": ["Our DFT code, r²SCAN single point with density of states (18 atoms, 108 k-points, 864-point k-mesh for the density of states): 14 s on 16 vCPUs (AMD EPYC)."]}}